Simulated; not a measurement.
{"material": "amorphous Tm₂Zr₂O₇ on 4H-SiC", "family": "amorphous insulators on GaN and silicon carbide", "design": {"channel": "4H-SiC", "host": "Zr", "guest": "Tm", "share": 0.5, "nitrogen": 0}, "what": "one cell of amorphous Tm₂Zr₂O₇", "formula": "Tm18Zr18O63", "method": "Quenched from the melt with the learned potential PET-MAD, which also gave the vibrations, and relaxed with its cell in r²SCAN (our DFT code). The gap with vibrations is from one snapshot, so its difference from the gap at rest is noisy. A gap is at Γ. It passes over one filled level for every 20 anions, and up to as many empty ones that are spread over fewer than ten atoms. The optical permittivity is from r²SCAN in VASP.", "check_against_measurements": {"summary": "Barriers for holes were compared with 18 photoemission values from three groups, mostly of simple oxides on GaN. A change of insulator within one group's values was 0.63 eV off, against 1.03 eV for predicting no change, but among the metal oxides alone it was hardly better than predicting no change. Barriers for electrons failed the same check (1.6 eV off, no better than no change), and oxynitrides, the interface's own dipole and the other properties are unchecked.", "properties": {"barrier for holes": {"bar": "missed, with an error in a change of 0.63 eV, where 0.5 was allowed and predicting no change gives 1.03", "least_change_taken_as_resolved": "0.65 eV"}}, "failed": {"barrier for electrons": "an error in a change of 1.63 eV, against a bar of 0.50 and 1.60 for predicting no change"}}, "known_limit": "Against 12 measured cases on GaN and SiC, ten of this method's conduction edges were within about 0.8 eV, as often high as low. MgO's was about 3 eV too low, and that of an oxide of Al and Ti 1.5 eV too high. So a change in the barrier for electrons between insulators was no better than predicting none. Where our DFT code holds a lanthanide's 4f shell in the core, it uses pslibrary's PAW files with an added f projector. That projector was set by agreement with VASP, so a repeat in VASP isn't wholly independent.", "caveats": ["The learned potential treated Tm as Lu. DFT has Tm with its 4f shell in the core, so the edges leave out any 4f levels.", "By our own rule, a cell is partly crystallised if its cations' strongest Bragg peak is over half a perfect crystal's. Glassy ones have 0.15 to 0.4 of it, and some lie between.", "The hybrid's gaps of these glasses can miss those of real films by about 2 eV either way. Silica's is 9.9 eV against a measured 8.9 (Afanas'ev and Stesmans, 2000), and MgO's barriers on GaN are 2.3 eV for holes and 0.1 for electrons, against a measured 1.2 and 2.8 (Supardan and colleagues, 2019)."], "quench_ps": 13.8, "partly_crystallised": true, "density_g_cm3": 7.042, "optical_permittivity_zz": 4.046, "gap_ev": {"r2scan": 4.452, "hse06": 5.509, "dielectric_dependent_pbe0": 6.235, "dielectric_dependent_pbe0_with_vibrations": 5.948}, "cations": {"Tm": {"anions_around": 6.444, "median_bond_angstrom": 2.233}, "Zr": {"anions_around": 6.167, "median_bond_angstrom": 2.123}}, "largest_force_left_ev_angstrom": 0.019, "structure_from_learned_potential": {"lattice_angstrom": [[11.093, 0.0, 0.0], [0.0, 11.093, 0.0], [0.0, 0.0, 11.093]], "sites_fractional": [["O", 0.5214, 0.6056, 0.7304], ["Tm", 0.8807, 0.8823, 0.6601], ["Tm", 0.1901, 0.1643, 0.3072], ["O", 0.9152, 0.3169, 0.755], ["O", 0.832, 0.8018, 0.8427], ["O", 0.3695, 0.1506, 0.417], ["O", 0.2624, 0.658, 0.0128], ["Tm", 0.4489, 0.9547, 0.75], ["O", 0.0979, 0.3807, 0.912], ["O", 0.8455, 0.3704, 0.3333], ["Zr", 0.444, 0.0354, 0.076], ["O", 0.8266, 0.5994, 0.0321], ["O", 0.6849, 0.8201, 0.3364], ["O", 0.6119, 0.2887, 0.8701], ["O", 0.5214, 0.0269, 0.2538], ["Tm", 0.1875, 0.4345, 0.7062], ["O", 0.4559, 0.3874, 0.292], ["O", 0.2359, 0.7929, 0.5251], ["Zr", 0.5094, 0.2048, 0.305], ["O", 0.3541, 0.3238, 0.7815], ["O", 0.8211, 0.2312, 0.5594], ["Tm", 0.7117, 0.9721, 0.2166], ["O", 0.5093, 0.2306, 0.1083], ["O", 0.7954, 0.5413, 0.7734], ["Zr", 0.6859, 0.2312, 0.0283], ["O", 0.7817, 0.7264, 0.5767], ["O", 0.9565, 0.5866, 0.4297], ["O", 0.7397, 0.5925, 0.2956], ["Zr", 0.3648, 0.2068, 0.6094], ["Zr", 0.9284, 0.4921, 0.8879], ["Tm", 0.8214, 0.4324, 0.616], ["Zr", 0.4761, 0.4395, 0.1086], ["O", 0.2465, 0.576, 0.2569], ["O", 0.2918, 0.1204, 0.142], ["O", 0.1591, 0.8426, 0.212], ["O", 0.6226, 0.036, 0.0298], ["O", 0.285, 0.5863, 0.7814], ["Tm", 0.077, 0.6702, 0.5585], ["O", 0.0478, 0.5719, 0.7433], ["O", 0.748, 0.1685, 0.1959], ["O", 0.0585, 0.0624, 0.1976], ["Zr", 0.8161, 0.191, 0.3705], ["Tm", 0.6875, 0.6982, 0.7422], ["O", 0.1803, 0.2374, 0.6452], ["Zr", 0.0224, 0.4185, 0.3722], ["Zr", 0.5156, 0.4182, 0.7728], ["Tm", 0.4276, 0.6842, 0.9088], ["O", 0.4787, 0.8461, 0.5878], ["Zr", 0.8137, 0.4771, 0.1721], ["Zr", 0.3035, 0.7368, 0.1855], ["O", 0.6455, 0.3745, 0.653], ["Tm", 0.2791, 0.2349, 0.9416], ["O", 0.9771, 0.8335, 0.479], ["O", 0.576, 0.8267, 0.8634], ["Zr", 0.7239, 0.9436, 0.9012], ["Zr", 0.3329, 0.4733, 0.4059], ["O", 0.64, 0.1952, 0.4169], ["O", 0.0606, 0.8027, 0.7089], ["O", 0.4752, 0.6236, 0.1493], ["O", 0.0393, 0.6138, 0.9725], ["Zr", 0.8328, 0.7254, 0.391], ["Tm", 0.3746, 0.6827, 0.6145], ["O", 0.4115, 0.806, 0.3105], ["Zr", 0.9222, 0.759, 0.0452], ["O", 0.065, 0.8408, 0.9658], ["Tm", 0.167, 0.9779, 0.0573], ["O", 0.014, 0.405, 0.5609], ["Zr", 0.0054, 0.2189, 0.5969], ["Tm", 0.3756, 0.9315, 0.4489], ["O", 0.1259, 0.1201, 0.9342], ["Tm", 0.5569, 0.6782, 0.3161], ["Tm", 0.9688, 0.2188, 0.9142], ["Tm", 0.1485, 0.9444, 0.6093], ["O", 0.1921, 0.355, 0.344], ["O", 0.7967, 0.1253, 0.9035], ["O", 0.8591, 0.352, 0.0075], ["O", 0.3094, 0.38, 0.0657], ["Tm", 0.6955, 0.1874, 0.7135], ["O", 0.3142, 0.025, 0.6268], ["O", 0.6591, 0.3998, 0.1206], ["Zr", 0.0288, 0.927, 0.3152], ["O", 0.166, 0.0035, 0.4188], ["O", 0.7247, 0.9851, 0.7203], ["O", 0.8064, 0.8964, 0.0624], ["O", 0.2204, 0.5453, 0.5408], ["Tm", 0.1631, 0.4997, 0.0852], ["O", 0.0021, 0.4714, 0.1919], ["O", 0.4535, 0.6015, 0.4533], ["O", 0.8572, 0.0118, 0.346], ["O", 0.9873, 0.046, 0.6532], ["O", 0.357, 0.8767, 0.063], ["O", 0.5001, 0.5018, 0.9367], ["O", 0.5153, 0.1363, 0.6782], ["Zr", 0.1506, 0.7081, 0.8471], ["O", 0.0109, 0.2168, 0.4099], ["O", 0.9281, 0.779, 0.2336], ["O", 0.3137, 0.8108, 0.7967], ["O", 0.3903, 0.0775, 0.9068], ["O", 0.3899, 0.3749, 0.5524]]}, "structure_after_r2scan": {"lattice_angstrom": [[11.284, 0.114, -0.118], [0.114, 11.224, 0.146], [-0.118, 0.146, 10.6]], "sites_fractional": [["O", 0.5253, 0.6181, 0.7314], ["Tm", 0.8908, 0.8879, 0.6657], ["Tm", 0.1898, 0.1701, 0.2877], ["O", 0.9088, 0.316, 0.7961], ["O", 0.8343, 0.8046, 0.8511], ["O", 0.3733, 0.1616, 0.4124], ["O", 0.2722, 0.6553, 0.9951], ["Tm", 0.4464, 0.9532, 0.7507], ["O", 0.0864, 0.3543, 0.9738], ["O", 0.838, 0.3749, 0.3653], ["Zr", 0.4355, 0.0525, 0.0701], ["O", 0.8261, 0.5933, 0.0331], ["O", 0.6862, 0.8212, 0.3401], ["O", 0.6265, 0.2835, 0.859], ["O", 0.5081, 0.0334, 0.2646], ["Tm", 0.1923, 0.4299, 0.6664], ["O", 0.4589, 0.3844, 0.2976], ["O", 0.2342, 0.7809, 0.5051], ["Zr", 0.5325, 0.2113, 0.3151], ["O", 0.379, 0.344, 0.7745], ["O", 0.8514, 0.2198, 0.5787], ["Tm", 0.7051, 0.9758, 0.2248], ["O", 0.5037, 0.2338, 0.1067], ["O", 0.7987, 0.5351, 0.774], ["Zr", 0.6837, 0.2382, 0.0341], ["O", 0.78, 0.7523, 0.5829], ["O", 0.9278, 0.5715, 0.4773], ["O", 0.7339, 0.5983, 0.305], ["Zr", 0.3567, 0.2018, 0.6186], ["Zr", 0.9275, 0.4747, 0.9002], ["Tm", 0.8433, 0.4283, 0.6087], ["Zr", 0.4736, 0.444, 0.1059], ["O", 0.2558, 0.5886, 0.2458], ["O", 0.2719, 0.1302, 0.1105], ["O", 0.1632, 0.8545, 0.1887], ["O", 0.6103, 0.0381, 0.0286], ["O", 0.249, 0.6057, 0.7056], ["Tm", 0.0844, 0.668, 0.5553], ["O", 0.0439, 0.5421, 0.7531], ["O", 0.7126, 0.1754, 0.2294], ["O", 0.0505, 0.0634, 0.1552], ["Zr", 0.8331, 0.1912, 0.3892], ["Tm", 0.6991, 0.6964, 0.7509], ["O", 0.1942, 0.2355, 0.7121], ["Zr", 0.0315, 0.4081, 0.3825], ["Zr", 0.5367, 0.4273, 0.7706], ["Tm", 0.45, 0.6985, 0.9229], ["O", 0.4818, 0.8651, 0.5749], ["Zr", 0.8054, 0.476, 0.1896], ["Zr", 0.3047, 0.7479, 0.1741], ["O", 0.6533, 0.3865, 0.6332], ["Tm", 0.2584, 0.2487, 0.9218], ["O", 0.9844, 0.831, 0.4715], ["O", 0.5863, 0.8364, 0.8617], ["Zr", 0.7295, 0.9534, 0.9124], ["Zr", 0.3258, 0.475, 0.3866], ["O", 0.6494, 0.1831, 0.4579], ["O", 0.0653, 0.7948, 0.7077], ["O", 0.4783, 0.6343, 0.1408], ["O", 0.042, 0.6032, 0.9821], ["Zr", 0.8352, 0.7239, 0.3976], ["Tm", 0.3856, 0.7037, 0.6065], ["O", 0.4124, 0.8096, 0.3053], ["Zr", 0.9202, 0.7494, 0.0379], ["O", 0.063, 0.8292, 0.9566], ["Tm", 0.1691, 0.9747, 0.0147], ["O", 0.0303, 0.3521, 0.5792], ["Zr", 0.0136, 0.2007, 0.7018], ["Tm", 0.3883, 0.9559, 0.4255], ["O", 0.0869, 0.1191, 0.8897], ["Tm", 0.5564, 0.6821, 0.3198], ["Tm", 0.9721, 0.1987, 0.0206], ["Tm", 0.1547, 0.9311, 0.589], ["O", 0.191, 0.3633, 0.2875], ["O", 0.8109, 0.1163, 0.9697], ["O", 0.8463, 0.3471, 0.0437], ["O", 0.3173, 0.3929, 0.0413], ["Tm", 0.6824, 0.1917, 0.67], ["O", 0.3074, 0.0275, 0.6161], ["O", 0.6502, 0.4, 0.1371], ["Zr", 0.0287, 0.9263, 0.296], ["O", 0.1693, 0.0025, 0.3936], ["O", 0.7546, 0.0127, 0.7329], ["O", 0.7971, 0.8829, 0.078], ["O", 0.1634, 0.5137, 0.4759], ["Tm", 0.1602, 0.4861, 0.1056], ["O", 0.9895, 0.4863, 0.2121], ["O", 0.4432, 0.5934, 0.4517], ["O", 0.8665, 0.0157, 0.3348], ["O", 0.0043, 0.0373, 0.6365], ["O", 0.3662, 0.8843, 0.0487], ["O", 0.5234, 0.5103, 0.9378], ["O", 0.5077, 0.1296, 0.6768], ["Zr", 0.15, 0.6877, 0.8464], ["O", 0.0135, 0.2251, 0.3525], ["O", 0.9393, 0.7698, 0.2358], ["O", 0.3298, 0.805, 0.7907], ["O", 0.3658, 0.0831, 0.8924], ["O", 0.3318, 0.3652, 0.5384]]}, "run_times": ["r²SCAN and HSE06 on the channel's crystal in our DFT code (8 atoms): 8 s on 16 vCPUs (Intel Xeon).", "melt, quench and vibrations of the glass with PET-MAD, 6 runs (99 atoms): 1,670 to 2,918 s each on 4 vCPUs (AMD EPYC).", "r²SCAN relaxation of the glass in our DFT code, 6 runs (99 atoms): 183 to 758 s each on 16 vCPUs (Intel Xeon).", "levels of the glass in our DFT code, once with HSE06 and twice with dielectric-dependent PBE0, 6 runs (99 atoms): 247 to 426 s each on 16 vCPUs (Intel Xeon).", "melt and quench of the insulator on the channel with PET-MAD, 10 runs (268 atoms): 1,160 to 2,549 s each on 16 vCPUs (AMD EPYC).", "r²SCAN relaxation of the stack in our DFT code, 10 runs (364 atoms): 274 to 858 s each on 16 vCPUs (Intel Xeon)."]}